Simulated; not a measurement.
{"material": "A free film of monoclinic (P2₁/c) Hf0.5Zr0.5O2 with (111) faces, 6 layers of cations thick, at its crystal's own lattice, bare, doped with 1 × (2 Y for Hf and 1 O vacancy) in the cell", "series": ["A free film of Hf0.5Zr0.5O2, 6 layers of cations thick, with 4 in each, at its crystal's own lattice, doped with 1 × (2 Y for Hf and 1 O vacancy) in the cell. What changes is the phase and its face.", "A free film of a compound in the phase monoclinic (P2₁/c) with (111) faces, 6 layers of cations thick, at its crystal's own lattice, bare, doped with 1 × (2 Y for the host's cation and 1 O vacancy) in the cell. What changes is the compound.", "A free film of monoclinic (P2₁/c) Hf0.5Zr0.5O2 with (111) faces, 6 layers of cations thick, at its crystal's own lattice, bare, doped with 1 × (a dopant's neutral group) in the cell. What changes is the dopant."], "method": "Plane-wave PAW DFT in VASP 6.6.1, with static nuclei and a 600 eV cutoff, on a neutral periodic film of Zr12Hf10Y2O47 with 14 Å of vacuum and a dipole correction. It was cut from the crystal's r²SCAN+rVV10 structure (indexed on a cell of 5.107, 5.209 and 5.268 Å at 90.0°, 99.2° and 90.0°), with a face of 7.295 × 7.409 Å at 115.0°. Hf and Zr fill alternate planes, which cross the film. Energies are on a 1×2 k-mesh that is shifted off Γ. Levels are on a 2×2 one with Γ, which can miss a band's edge, and so are HSE06's energies, as differences from r²SCAN+rVV10's. One-shot HSE06 is HSE06's energy and levels on r²SCAN+rVV10's orbitals, without self-consistency. There is no vibrational energy, substrate or electrode. The cell has 24 cation sites, 4 in each layer, so the dopants aren't dilute. At each depth the learned potential PET-MAD, with an electrostatic term of ours, searched their sites and surroundings, from the undoped film's r²SCAN+rVV10 structure. The dopants stay in the named layers of cations, or for an anion beside them, and anything that only balances their charge may lie about a layer further. The middle is only 2 layers under a face's, so it isn't the bulk. It is both central layers, which dopants may share, so the sign of the vacuum's step there can depend on which the search took. A dopant may also take a Zr's place, and that Zr then takes a nearby Hf's in its layer. r²SCAN+rVV10 relaxed the lowest few, with every atom free and steps from PET-MAD, and the other functionals' values are single points on the lowest that keeps the phase, or failing that the lowest. For the solution energy the undoped film takes up 2 cations of bixbyite Y2O3 and gives off 2 cations of monoclinic HfO2. By our own mark, a doped film keeps its phase if the bonds of the half of its cations that lie furthest from the dopants are, as vectors, within 0.16 Å of the undoped film's on average.", "known_errors": ["r²SCAN+rVV10's segregation energies, against 4 estimated from annealed surfaces (Y in ZrO2 and Al2O3, Ca in MgO and Mg in Al2O3): 143% off on average (our mark is 50%), and 3 are too large in size; 4 of 4 have the right sign. This missed our marks. Their trends across dopants, and the solution energies, are unchecked.", "The crystals' ionisation energies in HSE06, one-shot or self-consistent, against 9 from photoemission on oxides and GaN: 7% off on average (our mark is 10%), and 3 are too large in size; the changes between them are 71% off (mark 50%), and 24 of 27 go the right way. This missed our marks.", "A search with twice the effort, from another seed, found a lower form, by over 0.05 eV a cell, in 3 of 35 of the dopants' depths that keep their phase. The largest gain was 1.05 eV a cell, or 70% of their mean solution energy.", "In PBEsol, Quantum ESPRESSO's energies for each area differ from VASP's by 1.1% on average, in 82 of our bare films.", "On average over the 306 of our bare Hf0.5Zr0.5O2 films that had both, one-shot HSE06 differs from self-consistent HSE06 by 0.2% in the energy for each area, +0.05 eV (+0.6%) in the ionisation energy and +0.13 eV (+2.4%) in the gap.", "A dopant's own empty level may be further off. One-shot gaps are wider than self-consistent ones by 10% in TiO2, 32% in CeO2, and within 5% of them in our other compounds that had both.", "A doped film often has several nearly tied forms, and which is lowest can change the vacuum's step by 1 eV, or as much as its whole size."], "thickness_at_the_crystal's_density_nm": 1.69, "segregation_energy_eV_per_Y": {"about": "The film's energy with the dopants there, over that with them in its middle.", "in the top layer": {"r²SCAN+rVV10": -1.035, "r²SCAN": -0.984, "PBEsol": -0.899, "LDA": -0.924, "one-shot HSE06": -0.936, "methods_agree_on_the_sign": "yes"}, "in the second layer": {"r²SCAN+rVV10": -0.601, "r²SCAN": -0.597, "PBEsol": -0.555, "LDA": -0.561, "one-shot HSE06": -0.599, "methods_agree_on_the_sign": "yes"}}, "about_the_edges": "Against the vacuum beside each face. The film's own edges are its last filled and first empty levels, wherever in the film they lie.", "the_undoped_film's_own_edges_eV": {"r²SCAN+rVV10": {"top": {"ionisation_energy": 7.12, "electron_affinity": 2.91}, "bottom": {"ionisation_energy": 7.14, "electron_affinity": 2.93}, "gap": 4.21}, "one-shot HSE06": {"top": {"ionisation_energy": 7.87, "electron_affinity": 2.46}, "bottom": {"ionisation_energy": 7.89, "electron_affinity": 2.48}, "gap": 5.41}}, "about_the_sites": "Coordinations are Hoppe's effective ones, with their weighted bond lengths, and charges are Bader's. A vacancy's place is the undoped film's O site that is left over when the others are paired with the doped film's anions. Those often move so that two or more sites share the vacancy, and another of them, a few Å away, could then as well have been given.", "with_the_dopants": {"in the top layer": {"search": "PET-MAD relaxed 798 starts, of which 0 left the phase, and r²SCAN+rVV10 relaxed 2. Of PET-MAD's starts, 2 came from the forms that like dopants or hosts take. The others ended +0.26 eV from this one.", "r²SCAN+rVV10_change_in_the_bonds_far_from_them_A": 0.01, "that_change_in_each_layer_from_the_top_A": [0.41, 0.18, 0.04, 0.01, 0.0, 0.0], "solution_energy_eV_per_Y": {"r²SCAN+rVV10": -0.328, "r²SCAN": -0.296, "PBEsol": -0.25, "LDA": -0.266, "one-shot HSE06": -0.277, "methods_agree_on_the_sign": "yes"}, "change_from_the_undoped_film_in_the_top's_vacuum_over_the_bottom's_eV": {"r²SCAN+rVV10": -0.33, "r²SCAN": -0.33, "PBEsol": -0.33, "LDA": -0.33}, "the_film's_own_edges_eV": {"r²SCAN+rVV10": {"top": {"ionisation_energy": 6.7, "electron_affinity": 2.54}, "bottom": {"ionisation_energy": 7.05, "electron_affinity": 2.89}, "gap": 4.16}, "one-shot HSE06": {"top": {"ionisation_energy": 7.45, "electron_affinity": 2.09}, "bottom": {"ionisation_energy": 7.8, "electron_affinity": 2.44}, "gap": 5.36}}, "r²SCAN+rVV10_sites": [{"what": "Y", "depth_under_the_top_layer_A": -0.02, "coordination": 5.9, "bond_A": 2.309, "bader_charge_e": 2.26}, {"what": "Y", "depth_under_the_top_layer_A": -0.11, "distances_to_those_before_A": [3.63], "coordination": 5.0, "bond_A": 2.257, "bader_charge_e": 2.24}, {"what": "O vacancy", "depth_under_the_top_layer_A": -1.0, "distances_to_those_before_A": [3.52, 1.94]}]}, "in the second layer": {"search": "PET-MAD relaxed 804 starts, of which 0 left the phase, and r²SCAN+rVV10 relaxed 3. Of PET-MAD's starts, 3 came from the forms that like dopants or hosts take. The others ended +0.04 and +0.25 eV from this one.", "r²SCAN+rVV10_change_in_the_bonds_far_from_them_A": 0.04, "that_change_in_each_layer_from_the_top_A": [0.44, 0.37, 0.16, 0.08, 0.03, 0.02], "solution_energy_eV_per_Y": {"r²SCAN+rVV10": 0.106, "r²SCAN": 0.092, "PBEsol": 0.094, "LDA": 0.097, "one-shot HSE06": 0.06, "methods_agree_on_the_sign": "yes"}, "change_from_the_undoped_film_in_the_top's_vacuum_over_the_bottom's_eV": {"r²SCAN+rVV10": -0.8, "r²SCAN": -0.8, "PBEsol": -0.73, "LDA": -0.72}, "the_film's_own_edges_eV": {"r²SCAN+rVV10": {"top": {"ionisation_energy": 6.36, "electron_affinity": 2.55}, "bottom": {"ionisation_energy": 7.17, "electron_affinity": 3.37}, "gap": 3.8}, "one-shot HSE06": {"top": {"ionisation_energy": 7.1, "electron_affinity": 2.16}, "bottom": {"ionisation_energy": 7.92, "electron_affinity": 2.97}, "gap": 4.95}}, "r²SCAN+rVV10_sites": [{"what": "Y", "depth_under_the_top_layer_A": 2.81, "coordination": 6.5, "bond_A": 2.284, "bader_charge_e": 2.25}, {"what": "Y", "depth_under_the_top_layer_A": 2.74, "distances_to_those_before_A": [3.54], "coordination": 6.7, "bond_A": 2.313, "bader_charge_e": 2.26}, {"what": "O vacancy", "depth_under_the_top_layer_A": 1.31, "distances_to_those_before_A": [3.72, 3.55]}]}, "in the middle": {"search": "PET-MAD relaxed 824 starts, of which 15 left the phase, and r²SCAN+rVV10 relaxed 3. Of PET-MAD's starts, 5 came from the forms that like dopants or hosts take. The others ended +0.23 and +0.24 eV from this one.", "r²SCAN+rVV10_change_in_the_bonds_far_from_them_A": 0.06, "that_change_in_each_layer_from_the_top_A": [0.02, 0.05, 0.24, 0.34, 0.15, 0.08], "solution_energy_eV_per_Y": {"r²SCAN+rVV10": 0.707, "r²SCAN": 0.689, "PBEsol": 0.649, "LDA": 0.659, "one-shot HSE06": 0.659, "methods_agree_on_the_sign": "yes"}, "change_from_the_undoped_film_in_the_top's_vacuum_over_the_bottom's_eV": {"r²SCAN+rVV10": 0.25, "r²SCAN": 0.25, "PBEsol": 0.23, "LDA": 0.24}, "the_film's_own_edges_eV": {"r²SCAN+rVV10": {"top": {"ionisation_energy": 7.12, "electron_affinity": 3.12}, "bottom": {"ionisation_energy": 6.88, "electron_affinity": 2.88}, "gap": 4.0}, "one-shot HSE06": {"top": {"ionisation_energy": 7.87, "electron_affinity": 2.68}, "bottom": {"ionisation_energy": 7.63, "electron_affinity": 2.44}, "gap": 5.19}}, "r²SCAN+rVV10_sites": [{"what": "Y", "depth_under_the_top_layer_A": 8.53, "coordination": 5.9, "bond_A": 2.239, "bader_charge_e": 2.22}, {"what": "Y", "depth_under_the_top_layer_A": 5.82, "distances_to_those_before_A": [3.57], "coordination": 6.7, "bond_A": 2.29, "bader_charge_e": 2.24}, {"what": "O vacancy", "depth_under_the_top_layer_A": 7.87, "distances_to_those_before_A": [1.98, 4.23]}]}}, "r²SCAN+rVV10_structure_with_the_dopants_in_the_top_layer": {"cell_A": [[7.295, 0.0, 0.0], [-3.13, 6.715, 0.0], [0.0, 0.0, 30.3]], "fractional_positions": {"O": "0.1947 0.3235 0.7689; 0.6413 0.6857 0.7677; 0.5933 0.2084 0.7602; 0.1408 0.7636 0.7476; 0.8235 0.0301 0.7176; 0.7689 0.5189 0.7032; 0.4048 0.6034 0.6978; 0.3249 0.2301 0.6829; 0.9901 0.3531 0.6696; 0.5223 0.9938 0.6665; 0.9571 0.8542 0.6606; 0.1818 0.6853 0.6243; 0.5790 0.5174 0.6181; 0.1255 0.1689 0.6097; 0.7727 0.2686 0.6029; 0.6982 0.9057 0.5885; 0.3545 0.0151 0.5775; 0.9040 0.6638 0.5710; 0.3036 0.5084 0.5650; 0.5425 0.3401 0.5302; 0.9407 0.1775 0.5237; 0.4904 0.8290 0.5176; 0.1496 0.9347 0.5081; 0.0585 0.5638 0.4941; 0.7167 0.6722 0.4858; 0.2661 0.3258 0.4768; 0.6656 0.1658 0.4713; 0.9061 0.9991 0.4372; 0.3043 0.8353 0.4313; 0.8522 0.4860 0.4231; 0.5127 0.5937 0.4147; 0.4266 0.2280 0.4005; 0.0809 0.3317 0.3917; 0.6282 0.9772 0.3843; 0.0297 0.8239 0.3784; 0.2644 0.6599 0.3436; 0.6682 0.5063 0.3370; 0.2168 0.1455 0.3304; 0.8640 0.2454 0.3230; 0.8087 0.8871 0.3066; 0.4480 0.9910 0.3019; 0.9862 0.6165 0.2854; 0.3836 0.4841 0.2847; 0.6122 0.3132 0.2486; 0.0364 0.1825 0.2418; 0.5889 0.8043 0.2404; 0.2397 0.9091 0.2311", "Y": "0.9322 0.3468 0.7415; 0.4807 0.8815 0.7386", "Zr": "0.4551 0.3918 0.7412; 0.8955 0.7949 0.7305; 0.2950 0.4637 0.6417; 0.8576 0.5337 0.6364; 0.6572 0.1218 0.5451; 0.2185 0.1967 0.5423; 0.0177 0.7798 0.4519; 0.5824 0.8512 0.4495; 0.3772 0.4395 0.3582; 0.9455 0.5109 0.3543; 0.7607 0.1003 0.2642; 0.2964 0.1597 0.2622", "Hf": "0.8156 0.0623 0.6458; 0.2646 0.9958 0.6416; 0.6246 0.6491 0.5538; 0.1885 0.7195 0.5498; 0.9871 0.3081 0.4590; 0.5529 0.3823 0.4571; 0.3520 0.9691 0.3677; 0.9138 0.0373 0.3637; 0.7018 0.6132 0.2737; 0.2973 0.7254 0.2716"}}, "run_times": ["a crystal's r²SCAN+rVV10 relaxation in VASP, with steps from PET-MAD, 2 runs (12 atoms): 255 to 473 s each on 16 vCPUs (AMD EPYC).", "a search of the faces with the learned potential PET-MAD, 2 runs (72 atoms): 347 to 479 s each on 16 vCPUs (AMD EPYC, Intel Xeon).", "a film's r²SCAN+rVV10 relaxation in VASP, with steps from PET-MAD, 9 runs (71 to 72 atoms): 705 to 1,421 s each on 16 vCPUs (AMD EPYC, Intel Xeon).", "a search of the dopants' sites with the learned potential PET-MAD, 12 runs (71 atoms): 258 to 493 s each on 32 vCPUs (AMD EPYC, Intel Xeon).", "a search of the dopants' sites with the learned potential PET-MAD, 3 runs (71 atoms): 75 to 89 s each on 8 vCPUs (AMD EPYC).", "a film's single points in VASP, in r²SCAN+rVV10, r²SCAN, PBEsol and the LDA, with Bader's charges by critic2, 4 runs (71 to 72 atoms): 1,050 to 2,768 s each on 16 vCPUs (AMD EPYC, Intel Xeon).", "a film's one-shot HSE06 single point in VASP, after one in r²SCAN+rVV10, 4 runs (71 to 72 atoms): 1,152 to 2,109 s each on 32 vCPUs (AMD EPYC, Intel Xeon).", "a crystal's single points in VASP, in r²SCAN+rVV10, r²SCAN, PBEsol and the LDA, with Bader's charges by critic2 (12 atoms): 268 s on 8 vCPUs (AMD EPYC).", "a crystal's one-shot HSE06 single point in VASP, after one in r²SCAN+rVV10, 2 runs (12 atoms): 135 to 264 s each on 8 vCPUs (AMD EPYC).", "a crystal's r²SCAN+rVV10 relaxation in VASP, with steps from PET-MAD (40 atoms): 1,171 s on 32 vCPUs (AMD EPYC).", "a crystal's single points in VASP, in r²SCAN+rVV10, r²SCAN, PBEsol and the LDA, with Bader's charges by critic2 (40 atoms): 1,337 s on 32 vCPUs (AMD EPYC).", "a crystal's one-shot HSE06 single point in VASP, after one in r²SCAN+rVV10 (40 atoms): 751 s on 16 vCPUs (AMD EPYC).", "a crystal's single points in VASP, in r²SCAN+rVV10, r²SCAN, PBEsol and the LDA, with Bader's charges by critic2 (12 atoms): 176 s on 16 vCPUs (AMD EPYC)."]}